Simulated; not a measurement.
{"formula": "HgAu2F8", "space_group": "P4/mcc", "property": "electric field gradients and quadrupole couplings", "method": {"name": "r²SCAN", "program": "dft", "known_error": "These runs use's own PAW data, which differ from the ground state's."}, "notes": ["The gradients are for atoms at rest. Vzz is the tensor's principal value of largest size. A coupling is the size of eQVzz/h, for the isotope's tabulated quadrupole moment Q (Stone, IAEA, INDC(NDS)-0833, 2021).", "Spin–orbit coupling is left out, which can move the gradients at and beside Hg and Au. In our tests it moved some heavy elements' by next to nothing, and Bi's in Bi₂Se₃ by over half.", "We haven't compared a gradient at Hg with measurement, so the known error doesn't cover it.", "The remaining notes are on the crystal's structure and ground state.", "In our tests on compounds of Rh, Ir, Pd, Pt or Au with oxygen or a halogen, the gap in r²SCAN was typically 30 to 50% narrower than HSE06's, which may itself be too wide.", "With spin–orbit coupling a gap in r²SCAN is usually too narrow, so it needn't be nearer the real one than the gap without."], "caution": "The crystal's structure or ground state is in some doubt; see the notes after the results.", "structure": {"cell": {"a": 5.786, "c": 10.452}, "sites": [["Hg", "2a", 0, 0, 0.25], ["Au", "4e", 0, 0.5, 0], ["F", "16n", 0.152, 0.3131, 0.1286]], "relaxed_in": "r²SCAN", "starting_structure": "a measured one from the Crystallography Open Database"}, "values": {"sites": {"Hg": {"Vzz_1e21_V_per_m2": 3.95, "asymmetry": 0.0, "isotope": "201Hg", "quadrupole_coupling_size_MHz": 36.9, "highest_NQR_line_MHz": 18.5}, "Au": {"Vzz_1e21_V_per_m2": -22.2, "asymmetry": 0.14, "Vzz_axis": "at right angles to c", "isotope": "197Au", "quadrupole_coupling_size_MHz": 294, "highest_NQR_line_MHz": 147}, "F": {"Vzz_1e21_V_per_m2": 22.1, "asymmetry": 0.23}}}, "ground_state": {"method": "r²SCAN", "program": "dft", "energy_above_hull_meV_per_atom": 0, "magnetic_order": "none"}, "notes_on_the_results": {"notes": ["Among the atoms of Au, Vzz lies along 4 different directions.", "By Löwdin's projections in the DFT code, Au's d orbitals hold 8.81 electrons, and dxy + dx²−y² − (dxz + dyz)/2 − dz² is −0.91, with z along the axis of Vzz. These counts move charge from anions to cations, so they compare only between sites with like neighbours, and to about 0.03 electron. A positive imbalance makes Vzz more positive, but uneven p orbitals, which aren't counted, often outweigh it.", "The gradient at Au is less sure than the known error says. Those of linear gold(I) were 11 to 38% too small, and those of square-planar gold(III) up to 1.9 mm/s off, most of all where the measured one is near zero.", "The remaining notes are on the crystal's structure and ground state.", "Learned potentials relaxed some other structures of this formula and put them higher, and DFT didn't calculate them, so one may still be lower."]}, "run_times": {"this_property": ["r²SCAN single point with electric field gradients (22 atoms, 128 k-points): 18 s on 4 vCPUs (Intel Xeon).", "r²SCAN single point (22 atoms, 128 k-points): 29 s on 4 vCPUs (AMD EPYC).", "Together these used 3.1 vCPU-minutes."]}}